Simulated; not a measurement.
{"formula": "Ni2Mo3O8", "space_group": "P6_3mc", "property": "the band gap in the modified Becke–Johnson potential, a semilocal stand-in for a hybrid", "method": {"name": "the mBJ potential, starting from the crystal as relaxed in r²SCAN+U (U = 2.4 eV on Ni and 2.7 eV on Mo)", "program": "VASP 6.6.1", "run_in": "mBJ", "in_general": "Tran and Blaha's potential (2009) is made for gaps. It is self-consistent on the ground state's structure and magnetic order, without spin–orbit coupling. In our tests against measured gaps, it erred by 0.2 eV without bias for 29 common s–p semiconductors, where r²SCAN was 0.55 too low. mBJ averaged 0.7 too low for wide-gap insulators, 0.4 for empty d shells and 1.3 for copper(I). Open d shells can be far off. VASP gives the potential and its levels, and our own scripts find the band edges.", "caveats": ["The authors of mBJ fitted its two parameters to the measured band gaps of 23 solids, and this crystal may have been among them."]}, "structure": {"cell": {"a": 5.745, "c": 9.937}, "sites": [["Ni", "2b", "1/3", "2/3", 0], ["Ni", "2b", "1/3", "2/3", 0.438], ["Mo", "6c", 0.1455, 0.8545, 0.7007], ["O", "2a", 0, 0, 0.0584], ["O", "2b", "1/3", "2/3", 0.8027], ["O", "6c", 0.1691, 0.8309, 0.3165], ["O", "6c", 0.4886, 0.5114, 0.5843]], "relaxed_in": "r²SCAN+U (U = 2.4 eV on Ni and 2.7 eV on Mo)", "starting_structure": "a calculated one from the Materials Cloud three-dimensional crystals database, as copied in the data set Massive Atomic Diversity"}, "values": {"band_gap_in_mBJ_in_eV": 1.98, "excess_of_the_least_direct_gap_over_the_band_gap_in_mBJ_in_eV": 0.03}, "notes_on_the_results": {"notes": ["Band gap in mBJ, by VASP, on the structure and in the magnetic order that r²SCAN+U gave: 1.98 eV, from the top of the valence bands at M in the minority spin to the bottom of the conduction bands at M in the other. The least direct gap within one spin is 2.01 eV, at M. It has no U, but was started by a run in r²SCAN with one, in the ground state's filling of the d orbitals, and kept that filling.", "The potential's strength c, which follows from the cell's mean of |∇ρ|/ρ, is 1.42. Becke and Johnson's own potential has c = 1.", "Band gap in r²SCAN+U itself, by our DFT code in the ground state: 2.25 eV, indirect, from M to K.", "Moments within atomic spheres in mBJ: Ni 1.76 μB (r²SCAN+U has 1.69)."]}, "run_times": {"this_calculation": ["VASP, mBJ ground state and band-edge search, including its r²SCAN+U start (26 atoms, 48 k-points, spin-polarised): 22 min on 16 vCPUs (AMD EPYC)."]}}